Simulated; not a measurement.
{"material": "amorphous SiO₂/largely crystalline HfO₂ with an oxide layer of 50% Ce and 50% Ga", "family": "dipole layers between amorphous silica and largely crystalline hafnia", "design": {"dopant": "Ce", "codopant": "Ga", "share": 50}, "added_cations_1e14_per_cm2": {"Ce": 3.63, "Ga": 3.63}, "method": "Learned potentials made this structure. NEP89 quenched the two films, and PET-MAD relaxed them, and then, with every mass set to 25 u, melted the middle of the stack at 5000 K, held it at 3200 K for 4.5 ps, cooled it to 1400 K in 9 ps and then to 100 K, and relaxed it. r²SCAN at 500 eV (PAW, Γ point, dipole correction) then relaxed it for up to 12 steps, towards 0.12 eV/Å. Atoms tagged 0 stayed where the potentials put them, and those tagged 2 moved as one body. The undoped stacks' and crystalline oxides' values were calculated beforehand in the DFT code, with the same PAW files. A threshold shift is the vacuum step of a blank, which is the same stack with a layer of HfO₂, less this stack's.", "check_against_measurements": "This method missed its check: for six elements, differences between mean shifts were 0.32 V off, where 0.25 was allowed and predicting no change gives 0.44. That supports a large change's direction, and not its size. The other quantities are unchecked. No measured shift was compared for Ce. No measured shift was compared for Ga.", "limits": "There is no silicon channel, gate metal or fixed charge, and the layer was put at the interface by hand. The potentials have no explicit long-range electrostatics. PET-MAD's energies favour large dipoles more than r²SCAN's do, so it probably exaggerates differences between layers. The slab's free faces can set its gap. The melt's height is fixed by an assumed volume for each oxide, which the added thickness mostly repeats.", "note": "This is one small glass. Its step scatters from glass to glass by 0.6 to 1.2 V, depending on the layer, so only the mean of many is a prediction. A state's shares are as the DFT code divides it among the atoms, and another division would give other shares.", "zero_of_the_shifts": "The blank only adds HfO₂ to HfO₂, which should shift nothing, yet its vacuum step lies 0.26 ± 0.05 V from that of the stack with no layer, for an unknown cause. So the zero of these shifts is unsure by about that much, and those from the blank were mostly more negative than the measured ones. This layer's mean shift is negative from the blank and positive from the stack with no layer, so the calculation doesn't show which way it moves a threshold.", "threshold_shift_of_all_cells_V": {"mean": -0.253, "standard_error": 0.059, "cells": 126, "mean_from_the_stack_with_no_layer": 0.024}, "r2SCAN": {"vacuum_step_hafnia_less_silica_eV": -0.989, "slab_gap_eV": 1.157, "highest_filled_state_shares": {"O": 0.94, "Si": 0.0, "Hf": 0.05, "Ce": 0.0, "Ga": 0.0}, "lowest_empty_state_shares": {"O": 0.03, "Si": 0.0, "Hf": 0.0, "Ce": 0.96, "Ga": 0.0}, "threshold_shift_V": 0.021, "largest_force_left_eV_per_angstrom": 0.074, "dopants": {"Ce": {"effective_coordination_number": 5.4, "oxygen_bond_angstrom": 2.255, "share_of_its_oxygens_on_Si": 0.47, "share_of_its_oxygens_on_Hf": 0.58}, "Ga": {"effective_coordination_number": 4.24, "oxygen_bond_angstrom": 1.873, "share_of_its_oxygens_on_Si": 0.53, "share_of_its_oxygens_on_Hf": 0.53}}, "Si_O_Si_bridges": 40, "oxygens_on_one_Si": 16, "O_O_bonds": 0}, "structure_from_the_learned_potentials": {"cell_angstrom": [10.5, 10.5, 29.0], "elements": "O O O Si O O Si O O Si Si Si O O Si Si O Si O Si O Si Si Si O O Si O Si O O O Si Si O O Si O O Si O O Si O O O O O O O O O O Si O Si Si O O Si O O O O O O O O Si O O O O Hf Hf O O O O O O O O Hf Hf O O Hf O O O Hf O O O O Hf Hf O O O O Hf O Hf O O O Hf O Hf Hf O O O O O Hf Hf Hf O O O Hf Hf O O Hf O Hf O O O Hf O Hf O O O O Hf O Hf O O O Ce O O O Ga O Ga O O Ga Ce O O Ga O O Ce O O Ce", "tags": "0110111100111100010000100000110111010111101111010000110011100111100010102121122122212112121111111122221112222122121112211221221112222211211222111111111111111111111111", "positions_angstrom": [[9.99, 1.163, 5.417], [7.46, 1.104, 11.057], [3.368, 5.133, 10.539], [6.334, 0.602, 7.207], [10.02, 7.999, 9.361], [10.424, 6.508, 13.805], [0.436, 10.492, 14.715], [9.485, 7.246, 11.68], [8.33, 4.993, 7.91], [7.31, 4.896, 9.174], [0.036, 1.588, 9.28], [4.401, 8.654, 9.912], [7.885, 8.993, 10.45], [10.392, 2.712, 10.419], [10.016, 8.405, 7.798], [2.273, 7.023, 7.027], [2.165, 5.665, 6.129], [9.27, 5.969, 12.786], [5.89, 4.426, 8.493], [10.462, 2.546, 6.206], [2.137, 4.033, 8.199], [7.879, 7.685, 5.984], [4.714, 0.592, 11.6], [8.198, 4.75, 6.293], [9.816, 9.944, 7.297], [5.176, 10.099, 6.655], [4.969, 8.501, 6.877], [7.59, 0.715, 6.189], [6.736, 2.557, 11.296], [7.379, 3.704, 10.306], [8.616, 7.689, 7.421], [5.164, 2.076, 11.058], [0.427, 3.964, 11.281], [8.7, 7.608, 10.257], [2.608, 6.528, 8.552], [6.839, 3.047, 12.809], [9.007, 10.452, 5.972], [1.612, 3.589, 12.317], [3.047, 0.606, 11.601], [7.89, 0.042, 9.923], [0.892, 9.559, 11.469], [3.49, 7.952, 6.433], [8.902, 4.282, 16.809], [7.704, 6.338, 9.921], [9.367, 0.519, 9.53], [4.073, 5.748, 15.737], [8.546, 9.016, 5.22], [9.67, 4.588, 12.087], [6.987, 0.029, 8.572], [0.841, 7.789, 7.076], [8.214, 6.169, 5.45], [1.482, 3.083, 5.846], [10.213, 4.222, 17.852], [3.552, 6.306, 11.672], [6.249, 7.796, 6.139], [5.566, 3.624, 7.094], [2.25, 5.171, 9.368], [4.17, 5.681, 13.025], [1.433, 0.805, 9.501], [2.477, 4.132, 6.614], [10.492, 2.224, 7.789], [5.182, 9.923, 10.573], [4.472, 7.435, 10.958], [2.878, 9.185, 9.739], [5.16, 0.326, 13.123], [5.664, 2.043, 7.407], [4.088, 3.887, 6.466], [4.992, 8.235, 8.466], [2.01, 10.261, 10.591], [6.736, 4.058, 6.046], [0.848, 5.101, 10.173], [9.41, 3.754, 5.863], [3.663, 0.478, 21.766], [8.672, 0.493, 19.617], [2.251, 5.735, 22.251], [8.097, 2.371, 20.113], [10.29, 1.211, 18.802], [8.872, 2.236, 23.73], [8.873, 9.232, 23.732], [2.499, 5.763, 20.072], [1.136, 0.485, 21.966], [6.387, 3.986, 21.966], [0.814, 9.236, 23.778], [4.107, 3.865, 16.284], [10.167, 0.484, 23.358], [6.971, 0.961, 15.066], [8.481, 7.83, 17.905], [2.252, 9.235, 22.251], [7.669, 0.281, 17.827], [8.872, 5.736, 23.733], [0.817, 6.412, 16.468], [1.117, 10.249, 18.848], [5.159, 4.048, 17.976], [5.816, 7.06, 18.161], [8.698, 5.652, 15.976], [10.146, 9.304, 19.875], [4.082, 7.335, 19.603], [2.817, 9.059, 16.564], [8.915, 7.479, 21.773], [3.622, 9.232, 23.724], [8.915, 0.48, 21.775], [0.813, 2.236, 23.779], [6.619, 8.882, 17.847], [5.021, 9.248, 19.258], [1.452, 5.664, 18.256], [6.388, 0.487, 21.965], [3.662, 3.982, 21.768], [1.134, 3.985, 21.963], [4.915, 7.485, 23.353], [2.459, 9.355, 20.171], [7.503, 9.236, 22.258], [2.25, 2.236, 22.25], [7.603, 9.152, 20.034], [6.061, 2.235, 23.779], [2.919, 0.227, 17.972], [10.36, 5.975, 19.595], [0.883, 9.018, 17.322], [4.914, 0.484, 23.351], [10.167, 3.984, 23.357], [5.896, 9.682, 14.732], [2.53, 2.13, 20.149], [1.137, 7.484, 21.965], [6.388, 7.486, 21.967], [3.869, 3.739, 19.631], [4.915, 3.984, 23.352], [6.062, 5.734, 23.78], [7.783, 4.341, 18.058], [9.065, 4.188, 19.643], [5.632, 8.008, 13.757], [7.502, 2.236, 22.257], [3.62, 2.233, 23.721], [3.622, 5.736, 23.722], [0.815, 5.734, 23.777], [10.167, 7.484, 23.357], [2.272, 3.838, 15.133], [9.152, 7.606, 19.753], [3.664, 7.48, 21.766], [0.458, 1.266, 13.709], [4.905, 9.427, 16.44], [8.912, 3.983, 21.775], [7.502, 5.736, 22.259], [6.062, 9.237, 23.779], [3.982, 0.495, 19.701], [2.659, 4.098, 17.935], [4.323, 2.264, 14.918], [5.063, 2.097, 19.676], [2.386, 2.121, 13.758], [0.114, 9.015, 14.062], [7.791, 5.749, 20.102], [1.988, 0.063, 15.276], [8.371, 1.13, 16.283], [7.329, 8.662, 15.804], [0.648, 8.102, 12.509], [7.769, 6.024, 13.265], [5.004, 5.54, 20.029], [6.144, 2.474, 14.377], [6.016, 6.131, 14.489], [2.892, 7.348, 17.999], [2.683, 7.935, 14.945], [6.316, 5.358, 18.695], [2.105, 6.931, 12.203], [6.022, 4.093, 15.316], [9.616, 7.708, 15.963], [9.749, 0.038, 15.818], [8.752, 2.888, 16.047], [2.215, 5.985, 14.515]]}, "structure_after_r2SCAN": {"cell_angstrom": [10.5, 10.5, 29.0], "elements": "O O O Si O O Si O O Si Si Si O O Si Si O Si O Si O Si Si Si O O Si O Si O O O Si Si O O Si O O Si O O Si O O O O O O O O O O Si O Si Si O O Si O O O O O O O O Si O O O O Hf Hf O O O O O O O O Hf Hf O O Hf O O O Hf O O O O Hf Hf O O O O Hf O Hf O O O Hf O Hf Hf O O O O O Hf Hf Hf O O O Hf Hf O O Hf O Hf O O O Hf O Hf O O O O Hf O Hf O O O Ce O O O Ga O Ga O O Ga Ce O O Ga O O Ce O O Ce", "tags": "0110111100111100010000100000110111010111101111010000110011100111100010102121122122212112121111111122221112222122121112211221221112222211211222111111111111111111111111", "positions_angstrom": [[9.99, 1.163, 5.417], [7.456, 1.105, 11.058], [3.349, 5.11, 10.519], [6.334, 0.602, 7.207], [10.015, 8.009, 9.357], [10.417, 6.539, 13.765], [0.379, 10.538, 14.608], [9.499, 7.255, 11.639], [8.33, 4.993, 7.91], [7.31, 4.896, 9.174], [0.033, 1.593, 9.276], [4.391, 8.655, 9.902], [7.884, 9.001, 10.45], [10.39, 2.717, 10.416], [10.016, 8.405, 7.798], [2.273, 7.023, 7.027], [2.165, 5.665, 6.129], [9.261, 5.999, 12.751], [5.89, 4.426, 8.493], [10.462, 2.546, 6.206], [2.137, 4.033, 8.199], [7.879, 7.685, 5.984], [4.699, 0.62, 11.55], [8.198, 4.75, 6.293], [9.816, 9.944, 7.297], [5.176, 10.099, 6.655], [4.969, 8.501, 6.877], [7.59, 0.715, 6.189], [6.726, 2.559, 11.256], [7.403, 3.691, 10.276], [8.616, 7.689, 7.421], [5.162, 2.082, 10.97], [0.4, 3.989, 11.259], [8.689, 7.616, 10.238], [2.608, 6.528, 8.552], [6.781, 3.089, 12.758], [9.007, 10.452, 5.972], [1.592, 3.656, 12.295], [3.037, 0.635, 11.552], [7.89, 0.048, 9.92], [0.891, 9.581, 11.431], [3.49, 7.952, 6.433], [8.883, 4.339, 16.72], [7.694, 6.344, 9.914], [9.366, 0.524, 9.527], [4.042, 5.798, 15.671], [8.546, 9.016, 5.22], [9.634, 4.603, 12.066], [6.987, 0.029, 8.572], [0.841, 7.789, 7.076], [8.214, 6.169, 5.45], [1.482, 3.083, 5.846], [10.187, 4.284, 17.767], [3.517, 6.301, 11.631], [6.249, 7.796, 6.139], [5.566, 3.624, 7.094], [2.229, 5.172, 9.356], [4.141, 5.67, 12.978], [1.436, 0.817, 9.462], [2.477, 4.132, 6.614], [10.492, 2.224, 7.789], [5.174, 9.916, 10.572], [4.452, 7.422, 10.93], [2.875, 9.194, 9.71], [5.137, 0.402, 13.08], [5.664, 2.043, 7.407], [4.088, 3.887, 6.466], [4.992, 8.235, 8.466], [2.009, 10.277, 10.553], [6.736, 4.058, 6.046], [0.814, 5.12, 10.141], [9.41, 3.754, 5.863], [3.625, 0.591, 21.66], [8.629, 0.6, 19.512], [2.212, 5.848, 22.145], [8.06, 2.476, 20.006], [10.216, 1.303, 18.644], [8.833, 2.349, 23.624], [8.835, 9.345, 23.626], [2.465, 5.879, 19.971], [1.097, 0.598, 21.86], [6.348, 4.1, 21.86], [0.775, 9.349, 23.672], [4.081, 3.916, 16.221], [10.129, 0.598, 23.252], [6.945, 1.007, 14.994], [8.466, 7.915, 17.8], [2.213, 9.348, 22.145], [7.615, 0.365, 17.73], [8.834, 5.85, 23.627], [0.796, 6.471, 16.375], [1.058, 10.35, 18.71], [5.143, 4.128, 17.898], [5.797, 7.142, 18.058], [8.685, 5.709, 15.888], [10.104, 9.415, 19.767], [4.053, 7.421, 19.51], [2.79, 9.108, 16.474], [8.876, 7.592, 21.667], [3.583, 9.346, 23.618], [8.877, 0.594, 21.669], [0.775, 2.349, 23.673], [6.588, 8.967, 17.776], [4.977, 9.335, 19.16], [1.428, 5.752, 18.173], [6.349, 0.6, 21.859], [3.624, 4.095, 21.662], [1.096, 4.098, 21.857], [4.877, 7.598, 23.246], [2.4, 9.489, 20.057], [7.465, 9.349, 22.152], [2.211, 2.349, 22.144], [7.56, 9.24, 19.913], [6.023, 2.348, 23.673], [2.872, 0.308, 17.843], [10.325, 6.084, 19.484], [0.844, 9.072, 17.219], [4.876, 0.597, 23.245], [10.129, 4.098, 23.251], [5.89, 9.717, 14.655], [2.478, 2.237, 20.029], [1.098, 7.597, 21.859], [6.35, 7.6, 21.861], [3.841, 3.822, 19.544], [4.877, 4.098, 23.246], [6.023, 5.848, 23.674], [7.762, 4.426, 17.957], [9.035, 4.28, 19.552], [5.59, 8.057, 13.683], [7.463, 2.349, 22.151], [3.582, 2.346, 23.615], [3.584, 5.849, 23.616], [0.776, 5.847, 23.671], [10.129, 7.597, 23.251], [2.259, 3.872, 15.071], [9.126, 7.709, 19.658], [3.626, 7.594, 21.66], [0.4, 1.308, 13.601], [4.878, 9.469, 16.344], [8.874, 4.096, 21.669], [7.464, 5.849, 22.153], [6.023, 9.35, 23.673], [3.925, 0.579, 19.591], [2.633, 4.193, 17.847], [4.282, 2.273, 14.898], [5.015, 2.181, 19.58], [2.344, 2.152, 13.719], [0.055, 9.054, 13.976], [7.756, 5.85, 19.994], [1.93, 0.111, 15.167], [8.345, 1.197, 16.198], [7.335, 8.737, 15.71], [0.65, 8.123, 12.456], [7.77, 6.114, 13.233], [4.974, 5.643, 19.94], [6.091, 2.496, 14.316], [5.949, 6.143, 14.371], [2.868, 7.432, 17.893], [2.636, 8.004, 14.844], [6.292, 5.443, 18.612], [2.078, 6.93, 12.147], [5.984, 4.122, 15.246], [9.563, 7.772, 15.869], [9.709, 0.091, 15.724], [8.737, 2.95, 15.95], [2.163, 6.022, 14.474]]}, "run_times": ["melt and quench of 2 cells with the learned potential PET-MAD, 64 runs (166 atoms): 2,570 to 5,156 s each on 4 vCPUs (AMD EPYC, Intel Xeon).", "r²SCAN relaxation, 128 runs (166 atoms): 388 to 4,850 s each on 16 vCPUs (AMD EPYC, Intel Xeon).", "HSE06 single point, 4 runs (166 atoms): 879 to 1,239 s each on 16 vCPUs (AMD EPYC, Intel Xeon)."]}